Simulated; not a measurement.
{"material": "amorphous Zr₀.₉Ti₀.₁O₂ on monolayer MoSe₂", "family": "amorphous insulators on monolayer channels", "design": {"channel": "MoSe2", "host": "Zr", "guest": "Ti", "share": 0.1, "nitrogen": 0}, "what": "one periodic stack of amorphous Zr₀.₉Ti₀.₁O₂ and monolayer MoSe₂, with two interfaces", "formula": "Mo12Ti4Zr36H8O84Se24", "method": "A stack is periodic, with one perfect trigonal prismatic sheet of 12 formula units between the two faces of a film of the insulator. The film was melted and quenched alone by the learned potential PET-MAD, with every mass set to 25 u, and four hydrogens on each face, which extra anions balance (two H₂O in an oxide). Restraints kept it within 21 Å, the anions apart, and each hydrogen on an anion near its face. That potential, with D3's dispersion, laid the sheet on the film and set the stack's height. Then r²SCAN+rVV10 relaxed its atoms for up to about eight steps at Γ, and r²SCAN at one other k-point lined up the sheet and the film's middle by the potentials at their atoms. The insulator's edges are medians over 6 cells of the glass alone, which PET-MAD quenched and r²SCAN relaxed. They are from PBE0 with 1/ε∞ of exact exchange, in one snapshot of PET-MAD's zero-point and 300 K vibrations. The sheet is cut from the 2H crystal, as r²SCAN+rVV10 relaxes that. Its edges are the free sheet's in HSE06, each moved as spin–orbit coupling moves r²SCAN's. The code is our DFT code, but for the crystal, the spin–orbit shifts and the glass's ε∞, which are VASP's.", "check_against_measurements": {"summary": "This method failed its check, against 20 barriers for holes by photoemission on MoS₂ and WS₂ of one or more layers. A change of insulator was 1.31 eV off (root mean square), where 0.5 was allowed and predicting no change gives 1.28. The values were 1.0 eV off, and the worst, one each of TiO₂ and ZnO, 2.5 eV. Three changes of channel on silica were 0.95 eV off, against 0.57. Six conduction edges by internal photoemission were from 0.4 eV too low to 1.4 eV too high. These figures are from before hydrogen was tethered to the anions in the melt. The channel's gap, which the barrier for electrons subtracts, is unchecked, as are the density, the permittivity and the bonds.", "properties": {}}, "caveats": ["The barriers rest on the dipoles of the film's faces, which the potential and the assumed amount of hydrogen set, and the standard errors leave that out. The potential feels no long-range field, and nothing keeps a film unpolarised. So a stack's barriers are for the film's middle, between faces whose own can differ by 2 eV. An insulator that is grown on a sheet may meet it quite differently, and its screening of the sheet's gap isn't included.", "A stack has a gap if r²SCAN gives it over 0.3 eV at its one k-point. The others are averaged in, and the mean is unsound if they are the majority.", "By our own rule, a cell is partly crystallised if its cations' strongest Bragg peak is over half a perfect crystal's. Glassy ones have 0.15 to 0.4 of it, and some lie between.", "The hybrid's gaps of these glasses can miss those of real films by about 2 eV either way. Silica's is 9.9 eV against a measured 8.9 (Afanas'ev and Stesmans, 2000).", "The quick quench leaves defects in some films, such as molecules of water, or silicon with under four anions."], "this_stack": {"electron_barrier_ev": 1.353, "hole_barrier_ev": 2.375, "r2scan_gap_at_one_k_point_ev": 1.991}, "mean_of_all_stacks": {"electron_barrier_ev": 1.371, "hole_barrier_ev": 2.355, "percent_with_a_gap": 100.0}, "partly_crystallised": false, "strongest_bragg_peak_of_the_cations": 0.489, "closest_pair_across_without_hydrogen": {"atoms": "Se–O", "angstrom": 3.07}, "hydrogens_on_no_anion": 0, "oxygens_with_two_or_more_hydrogens": 1, "quench_ps": 13.8, "structure_from_learned_potential": {"lattice_angstrom": [[11.46, 0.0, 0.0], [-5.73, 9.924, 0.0], [0.0, 0.0, 22.853]], "sites_fractional": [["Mo", 0.1897, 0.678, 0.0606], ["Se", 0.8559, 0.3439, 0.9877], ["Se", 0.8559, 0.3435, 0.1335], ["Mo", 0.3575, 0.0112, 0.0608], ["Se", 0.0217, 0.6762, 0.989], ["Se", 0.0229, 0.677, 0.133], ["Mo", 0.1883, 0.1759, 0.059], ["Se", 0.8568, 0.8436, 0.9876], ["Se", 0.8567, 0.8439, 0.1322], ["Mo", 0.3561, 0.5101, 0.0589], ["Se", 0.0216, 0.1768, 0.987], ["Se", 0.0228, 0.1772, 0.132], ["Mo", 0.5232, 0.8441, 0.0599], ["Se", 0.1868, 0.5091, 0.9886], ["Se", 0.19, 0.5109, 0.1318], ["Mo", 0.5239, 0.3435, 0.0591], ["Se", 0.1899, 0.009, 0.9874], ["Se", 0.1898, 0.0109, 0.1324], ["Mo", 0.6896, 0.6759, 0.0597], ["Se", 0.3559, 0.3427, 0.9865], ["Se", 0.3549, 0.3423, 0.1299], ["Mo", 0.856, 0.0107, 0.0599], ["Se", 0.5238, 0.6778, 0.987], ["Se", 0.5227, 0.6758, 0.1309], ["Mo", 0.6904, 0.1777, 0.0601], ["Se", 0.3563, 0.8454, 0.9885], ["Se", 0.3573, 0.8442, 0.1333], ["Mo", 0.8552, 0.5094, 0.0608], ["Se", 0.5231, 0.1758, 0.9874], ["Se", 0.5249, 0.1788, 0.132], ["Mo", 0.0233, 0.8434, 0.0605], ["Se", 0.6905, 0.5103, 0.9871], ["Se", 0.6879, 0.5095, 0.1325], ["Mo", 0.0213, 0.3429, 0.0605], ["Se", 0.6895, 0.0106, 0.9874], ["Se", 0.6896, 0.0104, 0.1325], ["Zr", 0.8475, 0.1949, 0.6158], ["Zr", 0.77, 0.9679, 0.7828], ["O", 0.3877, 0.2633, 0.4224], ["Ti", 0.7874, 0.648, 0.7372], ["O", 0.4868, 0.4406, 0.6769], ["O", 0.0619, 0.057, 0.2568], ["O", 0.5825, 0.9804, 0.2958], ["Zr", 0.1491, 0.8089, 0.7828], ["O", 0.2023, 0.7195, 0.5626], ["Zr", 0.0864, 0.2121, 0.314], ["O", 0.8188, 0.6979, 0.6558], ["Zr", 0.1713, 0.8862, 0.5281], ["O", 0.3814, 0.916, 0.8112], ["Ti", 0.9749, 0.9629, 0.4171], ["O", 0.347, 0.1957, 0.7264], ["Zr", 0.914, 0.2816, 0.484], ["O", 0.082, 0.5947, 0.6597], ["O", 0.7202, 0.2401, 0.6635], ["O", 0.8484, 0.2947, 0.4048], ["O", 0.9631, 0.0782, 0.8097], ["O", 0.1861, 0.3688, 0.2499], ["O", 0.7349, 0.24, 0.302], ["O", 0.4361, 0.8101, 0.6294], ["Zr", 0.5193, 0.4047, 0.4899], ["Zr", 0.4399, 0.405, 0.3454], ["O", 0.3617, 0.2774, 0.8276], ["O", 0.3796, 0.6324, 0.253], ["O", 0.8142, 0.8343, 0.7413], ["O", 0.7405, 0.4583, 0.714], ["O", 0.0178, 0.8195, 0.2665], ["O", 0.3466, 0.7466, 0.342], ["Zr", 0.2712, 0.0802, 0.6516], ["O", 0.9728, 0.3889, 0.7507], ["O", 0.4853, 0.2151, 0.608], ["O", 0.048, 0.563, 0.2804], ["Zr", 0.4127, 0.7428, 0.5418], ["O", 0.7954, 0.498, 0.5863], ["O", 0.7021, 0.5894, 0.4739], ["Zr", 0.2685, 0.4925, 0.4478], ["Zr", 0.2021, 0.0077, 0.2881], ["O", 0.2029, 0.0002, 0.8064], ["O", 0.4613, 0.5162, 0.4358], ["O", 0.5673, 0.0788, 0.3941], ["O", 0.2633, 0.1951, 0.3256], ["Zr", 0.7314, 0.9522, 0.5209], ["Zr", 0.1432, 0.1389, 0.7762], ["O", 0.2698, 0.5054, 0.6575], ["Zr", 0.9953, 0.5531, 0.5803], ["O", 0.3315, 0.317, 0.5268], ["Zr", 0.5253, 0.1381, 0.3099], ["O", 0.5188, 0.9369, 0.5004], ["O", 0.3725, 0.5749, 0.7793], ["O", 0.1059, 0.9927, 0.5875], ["O", 0.5903, 0.7526, 0.5095], ["O", 0.2046, 0.3331, 0.7539], ["O", 0.6047, 0.2501, 0.7995], ["Zr", 0.7802, 0.6799, 0.554], ["O", 0.4401, 0.4375, 0.2561], ["O", 0.9849, 0.4955, 0.4924], ["O", 0.3566, 0.028, 0.4768], ["O", 0.3409, 0.6979, 0.4582], ["O", 0.3385, 0.0039, 0.3588], ["O", 0.7928, 0.8551, 0.5859], ["O", 0.911, 0.5718, 0.3821], ["O", 0.8326, 0.832, 0.3659], ["O", 0.6285, 0.8679, 0.8422], ["Zr", 0.7429, 0.0935, 0.3653], ["Zr", 0.5901, 0.9911, 0.6804], ["O", 0.3216, 0.6776, 0.8789], ["O", 0.1056, 0.9562, 0.3727], ["O", 0.0257, 0.1303, 0.3988], ["Zr", 0.4487, 0.7799, 0.8026], ["O", 0.833, 0.0451, 0.6766], ["Zr", 0.363, 0.4331, 0.6074], ["Zr", 0.7723, 0.3054, 0.7487], ["Zr", 0.5313, 0.1153, 0.5371], ["O", 0.7113, 0.1032, 0.758], ["Zr", 0.892, 0.4149, 0.33], ["Ti", 0.0465, 0.6166, 0.4307], ["O", 0.2614, 0.4191, 0.3621], ["O", 0.4457, 0.0325, 0.7021], ["O", 0.1316, 0.5351, 0.396], ["O", 0.5855, 0.2783, 0.4938], ["Zr", 0.8713, 0.893, 0.2809], ["Zr", 0.4314, 0.4375, 0.7619], ["O", 0.1332, 0.0335, 0.4774], ["O", 0.9472, 0.6996, 0.7733], ["O", 0.5543, 0.3231, 0.3283], ["O", 0.692, 0.8127, 0.2497], ["Zr", 0.1976, 0.5364, 0.3053], ["O", 0.0842, 0.045, 0.6996], ["Zr", 0.1752, 0.4949, 0.7296], ["O", 0.0145, 0.3405, 0.3192], ["O", 0.1802, 0.8842, 0.6938], ["O", 0.1669, 0.7954, 0.4466], ["Zr", 0.4222, 0.1045, 0.7829], ["O", 0.8681, 0.061, 0.3086], ["O", 0.6579, 0.015, 0.5961], ["Zr", 0.1329, 0.1702, 0.5399], ["O", 0.9319, 0.1211, 0.5528], ["Zr", 0.536, 0.7874, 0.303], ["O", 0.5666, 0.628, 0.3434], ["O", 0.3375, 0.5439, 0.5412], ["O", 0.6253, 0.5686, 0.7783], ["O", 0.7983, 0.0766, 0.4514], ["O", 0.1256, 0.7006, 0.859], ["O", 0.5726, 0.8455, 0.7315], ["O", 0.9874, 0.3721, 0.5874], ["O", 0.1135, 0.3225, 0.4859], ["Zr", 0.4084, 0.8828, 0.4109], ["Zr", 0.9018, 0.9122, 0.662], ["Ti", 0.2791, 0.0848, 0.4166], ["O", 0.3206, 0.9656, 0.5913], ["O", 0.3766, 0.0713, 0.249], ["O", 0.8383, 0.8631, 0.476], ["Zr", 0.2527, 0.7771, 0.6536], ["O", 0.7522, 0.2134, 0.538], ["Zr", 0.6536, 0.7134, 0.4216], ["O", 0.2512, 0.7075, 0.7438], ["O", 0.2214, 0.237, 0.6211], ["O", 0.5995, 0.8593, 0.3915], ["O", 0.9761, 0.727, 0.5429], ["Zr", 0.6324, 0.3957, 0.6377], ["O", 0.5718, 0.5007, 0.5743], ["H", 0.0102, 0.7329, 0.2755], ["H", 0.2749, 0.3816, 0.2398], ["H", 0.4099, 0.5702, 0.2397], ["H", 0.4876, 0.4004, 0.2357], ["H", 0.2982, 0.586, 0.8869], ["H", 0.0392, 0.6439, 0.8767], ["H", 0.2309, 0.6818, 0.8758], ["H", 0.3696, 0.2967, 0.8691]]}, "structure_after_r2scan": {"lattice_angstrom": [[11.46, 0.0, 0.0], [-5.73, 9.924, 0.0], [0.0, 0.0, 22.853]], "sites_fractional": [["Mo", 0.1791, 0.6768, 0.0582], ["Se", 0.8452, 0.3424, 0.9855], ["Se", 0.8449, 0.3414, 0.1317], ["Mo", 0.3461, 0.0101, 0.0585], ["Se", 0.0101, 0.6746, 0.9868], ["Se", 0.0123, 0.6757, 0.1313], ["Mo", 0.1766, 0.1739, 0.0572], ["Se", 0.8458, 0.8428, 0.9854], ["Se", 0.8473, 0.8435, 0.131], ["Mo", 0.3453, 0.5094, 0.0573], ["Se", 0.0102, 0.1752, 0.985], ["Se", 0.0115, 0.1754, 0.1309], ["Mo", 0.5124, 0.8427, 0.0581], ["Se", 0.1758, 0.5074, 0.9863], ["Se", 0.1789, 0.51, 0.1305], ["Mo", 0.5126, 0.3424, 0.0572], ["Se", 0.1788, 0.008, 0.9849], ["Se", 0.1792, 0.0095, 0.1307], ["Mo", 0.6797, 0.6758, 0.0583], ["Se", 0.3447, 0.3416, 0.9846], ["Se", 0.3433, 0.3403, 0.1286], ["Mo", 0.8449, 0.0092, 0.0581], ["Se", 0.5141, 0.6767, 0.9853], ["Se", 0.5125, 0.6752, 0.1299], ["Mo", 0.679, 0.1756, 0.058], ["Se", 0.346, 0.8446, 0.986], ["Se", 0.346, 0.8432, 0.1315], ["Mo", 0.8444, 0.508, 0.0589], ["Se", 0.5123, 0.1753, 0.9849], ["Se", 0.5137, 0.1774, 0.1306], ["Mo", 0.0126, 0.8428, 0.0583], ["Se", 0.6798, 0.5096, 0.9853], ["Se", 0.6776, 0.5082, 0.1313], ["Mo", 0.0109, 0.3414, 0.0586], ["Se", 0.6785, 0.009, 0.9851], ["Se", 0.6785, 0.0092, 0.1313], ["Zr", 0.8528, 0.1981, 0.6168], ["Zr", 0.7761, 0.9697, 0.7826], ["O", 0.3902, 0.2667, 0.4218], ["Ti", 0.7972, 0.6517, 0.7373], ["O", 0.4959, 0.4399, 0.677], ["O", 0.0589, 0.0563, 0.2566], ["O", 0.5801, 0.98, 0.2963], ["Zr", 0.1566, 0.8117, 0.7846], ["O", 0.2088, 0.7223, 0.5638], ["Zr", 0.0817, 0.2102, 0.3133], ["O", 0.8358, 0.7035, 0.6563], ["Zr", 0.1775, 0.8901, 0.5284], ["O", 0.3876, 0.9185, 0.8127], ["Ti", 0.9721, 0.9594, 0.417], ["O", 0.353, 0.1964, 0.727], ["Zr", 0.9168, 0.2781, 0.485], ["O", 0.0923, 0.5989, 0.6606], ["O", 0.7254, 0.2414, 0.665], ["O", 0.8501, 0.2913, 0.4068], ["O", 0.969, 0.0793, 0.8097], ["O", 0.1824, 0.3687, 0.2502], ["O", 0.7329, 0.2383, 0.3057], ["O", 0.4423, 0.8125, 0.63], ["Zr", 0.5237, 0.4049, 0.4893], ["Zr", 0.4395, 0.4047, 0.3443], ["O", 0.3702, 0.2799, 0.8279], ["O", 0.3745, 0.633, 0.2532], ["O", 0.8192, 0.8352, 0.7404], ["O", 0.7513, 0.462, 0.7134], ["O", 0.0118, 0.8176, 0.2676], ["O", 0.3442, 0.7466, 0.3438], ["Zr", 0.2744, 0.0807, 0.653], ["O", 0.9817, 0.3914, 0.7503], ["O", 0.4939, 0.217, 0.6075], ["O", 0.0445, 0.5638, 0.2838], ["Zr", 0.4123, 0.7404, 0.5426], ["O", 0.804, 0.5025, 0.5858], ["O", 0.7042, 0.5891, 0.473], ["Zr", 0.2705, 0.4896, 0.4481], ["Zr", 0.1973, 0.0045, 0.2888], ["O", 0.2092, 0.0024, 0.8074], ["O", 0.4641, 0.5166, 0.4358], ["O", 0.5636, 0.0737, 0.3953], ["O", 0.257, 0.1906, 0.3276], ["Zr", 0.7333, 0.9479, 0.5229], ["Zr", 0.15, 0.1418, 0.7779], ["O", 0.2811, 0.5067, 0.6586], ["Zr", 0.0037, 0.5548, 0.5813], ["O", 0.3367, 0.3167, 0.5274], ["Zr", 0.5223, 0.133, 0.3107], ["O", 0.5126, 0.9341, 0.5018], ["O", 0.382, 0.5784, 0.7785], ["O", 0.1079, 0.9919, 0.5886], ["O", 0.5911, 0.7522, 0.5099], ["O", 0.2121, 0.3355, 0.755], ["O", 0.6115, 0.2541, 0.7988], ["Zr", 0.7872, 0.6792, 0.5519], ["O", 0.4363, 0.4367, 0.2555], ["O", 0.9957, 0.4939, 0.4944], ["O", 0.3567, 0.0356, 0.4786], ["O", 0.3427, 0.6929, 0.4589], ["O", 0.3366, 0.0062, 0.3603], ["O", 0.7975, 0.8519, 0.5858], ["O", 0.9134, 0.571, 0.3873], ["O", 0.8312, 0.8321, 0.365], ["O", 0.635, 0.8691, 0.8419], ["Zr", 0.7395, 0.0896, 0.3671], ["Zr", 0.5964, 0.9928, 0.68], ["O", 0.3263, 0.6746, 0.8784], ["O", 0.1034, 0.9517, 0.3744], ["O", 0.0213, 0.1268, 0.3981], ["Zr", 0.4551, 0.7821, 0.8032], ["O", 0.8352, 0.0442, 0.6758], ["Zr", 0.3711, 0.4334, 0.6077], ["Zr", 0.781, 0.3089, 0.7499], ["Zr", 0.5363, 0.118, 0.537], ["O", 0.7203, 0.1069, 0.7587], ["Zr", 0.8896, 0.4134, 0.3334], ["Ti", 0.0528, 0.6173, 0.4334], ["O", 0.2607, 0.4177, 0.3627], ["O", 0.4504, 0.0311, 0.7031], ["O", 0.1314, 0.5328, 0.3969], ["O", 0.5895, 0.278, 0.4913], ["Zr", 0.8662, 0.8918, 0.2792], ["Zr", 0.44, 0.4397, 0.7619], ["O", 0.1325, 0.0348, 0.4782], ["O", 0.9546, 0.7029, 0.7747], ["O", 0.55, 0.3201, 0.3267], ["O", 0.6859, 0.8112, 0.2498], ["Zr", 0.1941, 0.5351, 0.3057], ["O", 0.09, 0.0471, 0.701], ["Zr", 0.1839, 0.4979, 0.7299], ["O", 0.0122, 0.3401, 0.3197], ["O", 0.1855, 0.8868, 0.6959], ["O", 0.1825, 0.7986, 0.4468], ["Zr", 0.4293, 0.1072, 0.7842], ["O", 0.8641, 0.06, 0.3081], ["O", 0.6629, 0.0186, 0.595], ["Zr", 0.1363, 0.1714, 0.5409], ["O", 0.9348, 0.1221, 0.5532], ["Zr", 0.5316, 0.7861, 0.3035], ["O", 0.5649, 0.628, 0.3428], ["O", 0.3409, 0.5422, 0.5422], ["O", 0.6335, 0.57, 0.7779], ["O", 0.7953, 0.0729, 0.4541], ["O", 0.1316, 0.6991, 0.8592], ["O", 0.579, 0.8486, 0.7319], ["O", 0.9969, 0.375, 0.5912], ["O", 0.1168, 0.3193, 0.4866], ["Zr", 0.401, 0.8788, 0.4131], ["Zr", 0.9092, 0.9135, 0.6615], ["Ti", 0.2783, 0.0884, 0.4167], ["O", 0.3232, 0.9667, 0.593], ["O", 0.3713, 0.0644, 0.2505], ["O", 0.8381, 0.8588, 0.4761], ["Zr", 0.261, 0.7828, 0.6548], ["O", 0.7595, 0.224, 0.5404], ["Zr", 0.6524, 0.7131, 0.4208], ["O", 0.2595, 0.7115, 0.7445], ["O", 0.227, 0.2375, 0.6221], ["O", 0.601, 0.8588, 0.3914], ["O", 0.9832, 0.7265, 0.538], ["Zr", 0.6418, 0.3972, 0.6378], ["O", 0.5797, 0.5023, 0.5741], ["H", 0.004, 0.7307, 0.2761], ["H", 0.2708, 0.3816, 0.239], ["H", 0.4048, 0.572, 0.2385], ["H", 0.4796, 0.3989, 0.2324], ["H", 0.3022, 0.5822, 0.8851], ["H", 0.0475, 0.6493, 0.8797], ["H", 0.2357, 0.6793, 0.876], ["H", 0.3805, 0.2999, 0.8694]]}, "definitions": "The barrier for holes is the channel's valence edge less the insulator's, and that for electrons is the insulator's conduction edge less the channel's. By our own rule, the glass's valence edge passes over one filled level for every 20 anions, which in oxides usually puts it 0.2 to 0.7 eV under the highest, and with nitrogen can put it further. Its conduction edge passes over up to as many empty levels that are spread over fewer than ten atoms.", "run_times": ["r²SCAN and HSE06 on the channel in our DFT code, 2 runs (3 to 12 atoms): 10 to 58 s each on 16 vCPUs (AMD EPYC).", "melt, quench and vibrations of the glass with PET-MAD, 6 runs (99 atoms): 1,673 to 2,534 s each on 4 vCPUs (AMD EPYC, Intel Xeon).", "r²SCAN relaxation of the glass in our DFT code, 6 runs (99 atoms): 88 to 442 s each on 16 vCPUs (AMD EPYC, Intel Xeon).", "levels of the glass in our DFT code, once with HSE06 and twice with dielectric-dependent PBE0, 6 runs (99 atoms): 208 to 513 s each on 16 vCPUs (AMD EPYC, Intel Xeon).", "melt and quench of the film with PET-MAD, 16 runs (132 atoms): 1,542 to 2,679 s each on 4 vCPUs (AMD EPYC).", "relaxation of the sheet on the film with PET-MAD and D3, 16 runs (168 atoms): 608 to 863 s each on 4 vCPUs (AMD EPYC).", "r²SCAN+rVV10 relaxation of the stack in our DFT code, 16 runs (168 atoms): 90 to 227 s each on 16 vCPUs (AMD EPYC, Intel Xeon)."]}